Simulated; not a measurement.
{"formula": "Zn2NiSbO6", "space_group": "P2_1/m", "property": "Mössbauer parameters", "of": {"nucleus": "121Sb"}, "method": {"name": "r²SCAN", "program": "dft", "known_error": "In our tests its isomer shifts missed 16 measured ones by 0.5 mm/s on average, and its quadrupole couplings missed 83 measured ones of various elements, three of them Sb's, by 10% in the median."}, "notes": ["The parameters are for atoms at rest. Velocities are for the γ ray of 37.13 keV. They are calculated without the U, on the structure and in the magnetic order that r²SCAN+U gave. The coupling is eQVzz, for the ground level's tabulated quadrupole moment Q of −543 mb (Stone, IAEA, INDC(NDS)-0833, 2021).", "The hyperfine field rests on the calculated magnetic order, leaves out its orbital and dipolar parts, and isn't given as a value. At Sb in Pd₂MnSb it was 15% too large (Phys. Rev. C 13, OSTI 7362589).", "The isomer shift is against InSb, from the density at the nucleus by a straight line that is fitted to the measured shifts of 16 sites. In our tests that line put InSb itself at +0.47 mm/s, and not at zero. How well it ranks similar crystals hasn't been tested.", "Spin–orbit coupling is left out, which can move the gradients at and beside Sb. In our tests it moved some heavy elements' by next to nothing, and Bi's in Bi₂Se₃ by over half.", "The gradients are those of the magnetic state, whose order, uneven filling of the orbitals or slight distortion can give a site a gradient or an asymmetry that the structure's symmetry forbids.", "The remaining notes are on the crystal's structure and ground state.", "In our tests on oxides, the gap in r²SCAN with a U missed measured ones by 0.5 eV on average, and was about as often too wide as too narrow.", "r²SCAN+U can choose the wrong magnetic order, or give one to a crystal that really has none."], "caution": "The crystal's structure or ground state is in some doubt; see the notes after the results.", "structure": {"cell": {"a": 5.186, "b": 7.522, "c": 5.219, "beta": 93.46}, "sites": [["Zn", "2e", 0.0174, 0.25, 0.5341], ["Zn", "2e", 0.5568, 0.25, 0.0203], ["Ni", "2a", 0, 0, 0], ["Sb", "2d", 0.5, 0, 0.5], ["O", "2e", 0.4152, 0.25, 0.6268], ["O", "2e", 0.9199, 0.25, 0.8941], ["O", "4f", 0.1895, 0.5698, 0.6642], ["O", "4f", 0.3204, 0.0624, 0.1674]], "relaxed_in": "r²SCAN+U (U = 2.4 eV on Ni)", "starting_structure": "a calculated one from the Alexandria database"}, "values": {"sites": {"Sb": {"isomer_shift_mm_per_s": 7.62, "quadrupole_coupling_mm_per_s": -6.9, "Vzz_1e21_V_per_m2": 15.7, "asymmetry": 0.55, "Vzz_axis": "towards a neighbouring O", "contact_hyperfine_field_T": null}}}, "ground_state": {"method": "r²SCAN+U", "program": "dft", "energy_above_hull_meV_per_atom": 134, "magnetic_order": "antiferromagnetic", "kind_of_order_is_decided_in_this_method": false}, "notes_on_the_results": {"notes": ["At Sb the calculation gives a contact hyperfine field of size 8.0 T.", "By Löwdin's projections, Sb's valence shell holds 1.01 s and 1.83 p electrons, of which the p orbital along the axis of Vzz holds 0.61 electrons, and the two across it 0.61 each on average. These counts move charge from anions to cations, so they compare only between sites with like neighbours, and to about 0.03 electron. In our tests an imbalance of under 0.2 electron followed the gradient poorly. In a few test crystals an s electron was worth about −19 mm/s of shift, and a p electron +1.", "The remaining notes are on the crystal's structure and ground state.", "The magnetic order is undecided, since the lowest states are too close to rank with confidence.", "The electrons with a U may settle in several states, and this is the lowest that a search found in this cell.", "The ground state's band edges weren't searched for again with spin–orbit coupling, so its gap with that may be too wide."]}, "run_times": {"this_property": ["r²SCAN single point, 3 runs (40 atoms, spin-polarised): from 39 s (24 k-points) to 2.2 min (96 k-points) on 16 vCPUs (AMD EPYC), summing to 4.7 min.", "r²SCAN single point with electric field gradients (40 atoms, 96 k-points, spin-polarised): 95 s on 16 vCPUs (AMD EPYC).", "Together these used 1.7 vCPU-hours."]}}